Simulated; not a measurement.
{"formula": "MgInF3", "space_group": "Pm-3m", "property": "refractive index and optical absorption", "method": {"name": "r²SCAN by independent particles, moved to HSE06's gap, without excitons, local fields, phonons or spin–orbit coupling", "program": "dft", "known_error": "In our tests on 54 crystals with direct gaps over 1.2 eV, it missed the refractive index measured below the gap by 3% on average, while Abbe numbers were about a quarter too high, and absorption near the edge was often only half the measured."}, "notes": ["The onsets share the error of HSE06's gap. In our tests on 31 oxides and halides of Zn, Cd, Ga, In, Ge, Sn or Sb, HSE06's gap was nearly always narrower than the measured one, by 0.55 eV on average.", "The remaining notes are on the crystal's structure and ground state.", "The gap of a halide in r²SCAN is typically 25 to 35% too narrow, by our tests."], "structure": {"cell": {"a": 4.073}, "sites": [["Mg", "1a", 0, 0, 0], ["In", "1b", 0.5, 0.5, 0.5], ["F", "3d", 0.5, 0, 0]], "relaxed_in": "r²SCAN", "starting_structure": "a calculated one from the Alexandria database"}, "values": {"refractive_index_at_long_wavelengths": 1.88, "electronic_permittivity": 3.53, "refractive_index_at_589_nm": 1.95, "abbe_number": 16, "onset_of_direct_absorption_at_1_per_μm_eV": 4.07, "onset_above_band_gap_eV": 0.37, "onset_of_direct_absorption_at_10_per_μm_eV": 4.14, "direct_absorption_at_589_nm_per_μm": 0, "efficiency_of_an_ideal_solar_cell_0.5_μm_thick_by_direct_absorption_percent": 0.0}, "ground_state": {"method": "r²SCAN", "program": "dft", "energy_above_hull_meV_per_atom": 95, "magnetic_order": "none"}, "notes_on_the_results": {"notes": ["Every transition is moved up by 0.63 eV, which makes the least direct gap 4.07 eV, as in HSE06. The band gap in HSE06 is 3.70 eV, and without phonons nothing is absorbed between the two.", "The transition across r²SCAN's least direct gap, at X, is allowed: its Kane energy 2|p|²/m is 4.44 eV, as a mean over polarisations.", "Up to 11 eV, the mean ε₂, smoothed by 0.1 eV, has peaks of 5.4 at 5.3 eV, 5.4 at 7.4 eV and 2.3 at 9.1 eV."]}, "run_times": {"this_property": ["HSE06 single point with band energies (5 atoms, 5×5×5 k-mesh, bands at 2 k-points): 12 s on 16 vCPUs (Intel Xeon).", "r²SCAN single point with independent-particle optics (5 atoms, 256 k-points, 38 bands, k·p interpolation between the k-points): 8 s on 4 vCPUs (Intel Xeon).", "r²SCAN single point with independent-particle optics (5 atoms, 256 k-points, 1 k-point for the optics, 9 empty bands): 3 s on 4 vCPUs (Intel Xeon).", "Together these used 3.9 vCPU-minutes."]}}